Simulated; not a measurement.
{"subject": "Diffusion of one Na adatom on W(211)", "series": ["Adatoms on W(211), in which the adatom changes", "Na adatoms on metals' bcc (211) faces, in which the substrate's metal changes"], "substrate": "The cell has W₈₄ and one adatom, in 10.93 × 13.38 Å at 90°, and is 23.1 Å high. It was cut from the bcc crystal (a = 3.154 Å in PBEsol), with close-packed rows along x, and its lowest 36 atoms are held. The clean slab was relaxed in each semilocal method, also from one random shake, which found nothing lower by over 0.02 eV. No other reconstruction was tried, whatever the real face does.", "method": {"PBEsol": "Plane-wave PAW in the DFT code, with a cutoff of 420 eV (the middle of a smooth one), 3 × 3 k-points centred on Γ, Gaussian smearing of 0.15 eV extrapolated to zero, and a dipole correction. Sites and saddles were run without spin, unless a test of each found a lower magnetic state. Each site and saddle is converged to 0.03 eV/Å on DFT's own forces, and each saddle's DFT curvature along its path is negative or nearly zero, unless a doubt says otherwise. Forces had an SCF tolerance of 1e-6 eV an atom, which is looser than the default. Each energy had the default, and the program's search for lower electronic states. In a magnetic slab that search keeps the order of the slab's moments.", "r²SCAN+rVV10": "Converged in the same way at its own lattice constant (+0.2%), with a cutoff of 450 eV. Its points began at PBEsol's, and it had no search of its own for other sites or paths.", "RPBE": "Converged in the same way at its own lattice constant (+1.4%), with a cutoff of 420 eV. Its points began at PBEsol's, and it had no search of its own for other sites or paths.", "search": "The learned potential PET-MAD-S v1.6.0, corrected to this case's 18 PBEsol points, proposed the structures. From 9 unlike places it found 1 site and traced 2 paths between sites, and 3 exchanges with one surface atom, of which DFT followed the lowest if it came within about 0.6 eV of the hops. Every energy here is DFT's, but which sites a saddle joins, and the stability of each point in other directions, rest on that corrected potential. An exchange that DFT didn't follow can still end far below the adatom's lowest site.", "left_out": "The energies have no zero-point or thermal part, and no spin–orbit coupling. The cell is neutral, and the surface has no defects but those named."}, "known_errors": ["Against 87 measured barriers on flat faces, mostly of metals, r²SCAN+rVV10's median error is 26% (0.08 eV), more often too high than too low, which misses our mark of 20%. Between cases that share an adatom or a substrate and differ by over 0.1 eV, it has the right order in 169 of 186 pairs, with a mean error of 47% of the mean difference. The measurements have errors too, and those of different laboratories sometimes differ severalfold. On the 67 that all three have, the median errors are 25% in r²SCAN+rVV10, 26% in PBEsol and 19% in RPBE.", "Against 26 measured adsorption energies of metal atoms, nearly all on metals, r²SCAN+rVV10's median error is 26% (0.53 eV; always guessing the measured median gives 15%), and it binds too strongly in 21. That misses our mark of 10%.", "A harder search from other starts, begun on another potential, was made for 24 random cases of this sort. It changed none of 31 barriers by over 0.03 eV, and 2 more had a value in only one of the searches. Rearranged structures are only met by chance, and it met one over 0.1 eV below the usual search's lowest in 1 of those cases. In one its lowest site was 1.6 eV (20%) higher.", "In 15 random cases on flat metals, two more layers with a finer k-mesh and more vacuum changed barriers by a mean of 0.01 eV (2% of their mean size) and at most 0.03 eV, and adsorption energies by a mean of 0.04 eV (1% or less of their mean size) and at most 0.14 eV. In 1 case the larger cell gave no barrier. In one more the two cells' lowest sites were unlike structures, 2.8 eV apart.", "In 11 random cases on flat metals, a wider cell changed barriers by a mean of 0.01 eV (3% of their mean size) and at most 0.07 eV, and adsorption energies by a mean of 0.04 eV (1% of their mean size) and at most 0.11 eV. In one more the two cells' lowest sites were unlike structures, 1.1 eV apart."], "meanings": "An adsorption energy is from the clean slab and the free atom, and is negative where the atom binds. A barrier for hopping is the highest saddle on the lowest route that was found from the adatom's lowest site to a copy of it, less that site's energy. A structure counts as rearranged, and not as a site, if an atom of the slab has left its place, or if the adatom lies over 2 Å below where it would touch the slab from above (by covalent radii).", "doubts": ["Some of these results are doubtful; see the notes after them."], "energies_eV": {"barrier for hopping, in the easiest direction": {"PBEsol": 0.067, "r²SCAN+rVV10": 0.05, "RPBE": 0.064}, "barrier for hopping, in any other direction": {"PBEsol": 0.501, "r²SCAN+rVV10": 0.494, "RPBE": 0.46}, "adsorption energy": {"PBEsol": -2.244, "r²SCAN+rVV10": -2.326, "RPBE": -1.92}}, "agreement_between_methods": ["The barrier for hopping spans 0.017 eV among these 3 methods, or 28% of their mean size.", "The adsorption energy spans 0.406 eV among these 3 methods, or 19% of their mean size.", "They agree on the sign of each energy that more than one of them gives."], "rates_per_second": {"about": "At 25, 100, 250 and 400 °C, for crossing one copy of that saddle from the site that its barrier counts from, by transition-state theory with no tunnelling or recrossing. Every method takes PBEsol's prefactors, which treat the adatom alone, on a held slab, as a quantum harmonic oscillator. The prefactors haven't been checked against measurements, and an error of 0.1 eV in a barrier changes a rate 49-fold at 25 °C and 5.6-fold at 400 °C.", "hopping, in the easiest direction": {"prefactor": "1.5e12, 1.5e12, 1.5e12, 1.5e12 (from vibrations of 1.6, 3.4 and 4.7 THz at the site, and 3.5 and 4.7 THz across the saddle)", "note": "The barrier is under 3 kT from 25 °C in PBEsol, r²SCAN+rVV10 and RPBE. The motion is then no longer by separate hops, and the rate is only a scale.", "PBEsol": "1.1e11, 1.9e11, 3.4e11, 4.7e11", "r²SCAN+rVV10": "2.1e11, 3.2e11, 5.0e11, 6.3e11", "RPBE": "1.2e11, 2.1e11, 3.6e11, 5.0e11", "fastest_over_slowest": "1.9, 1.7, 1.5, 1.3"}, "hopping, in any other direction": {"prefactor": "2.8e12, 2.8e12, 2.8e12, 2.8e12 (from vibrations of 1.6, 3.4 and 4.7 THz at the site, and 1.7 and 5.1 THz across the saddle)", "PBEsol": "9.6e3, 4.8e5, 4.2e7, 5.0e8", "r²SCAN+rVV10": "1.3e4, 6.0e5, 4.9e7, 5.6e8", "RPBE": "4.7e4, 1.7e6, 1.0e8, 1.0e9", "fastest_over_slowest": "4.9, 3.6, 2.5, 2"}}, "routes_in_PBEsol": {"barrier for hopping, in the easiest direction": "The route runs along the close-packed rows. On the corrected potential the route has 1 move, of 2.7 Å, and advances by (-2.7, 0.0) Å.", "barrier for hopping, in any other direction": "The route runs across the close-packed rows. On the corrected potential the route has 1 move, of 4.5 Å, and advances by (0.0, 4.5) Å."}, "sites_and_saddles_in_PBEsol": {"lowest site": {"nearest_neighbours_A": "1 W at 3.23, 2 W at 3.28, 1 W at 3.43, 1 W at 3.44, 1 W at 3.83", "height_over_the_clean_slab's_outermost_atom_A": 2.09, "most_displaced_atom_of_the_slab": "W, by 0.03 Å", "adatom's_Bader_charge_e": 0.77, "adatom's_Hirshfeld_moment_muB": 0.0, "change_in_the_work_function_eV": -0.53, "atoms_around_the_adatom_A": "Na 0.00 0.00 0.00; W 0.58 0.00 -3.18; W -1.15 -2.25 -2.09; W -1.15 2.25 -2.09; W 1.57 -2.23 -2.09; W 1.57 2.24 -2.09; W -2.15 0.00 -3.17"}, "saddle of the hop in the easiest direction": {"energy_over_the_lowest_site_eV": 0.067, "nearest_neighbours_A": "2 W at 3.13, 1 W at 3.31", "height_over_the_clean_slab's_outermost_atom_A": 2.14, "most_displaced_atom_of_the_slab": "W, by 0.04 Å", "adatom's_Bader_charge_e": 0.77, "adatom's_Hirshfeld_moment_muB": 0.0, "change_in_the_work_function_eV": -0.56, "adatom's_rough_share_of_the_motion_along_the_path": 1.0, "atoms_around_the_adatom_A": "Na 0.00 0.00 0.00; W 0.23 -2.26 -2.15; W 0.23 2.27 -2.15; W -0.77 0.00 -3.22; W 1.95 0.00 -3.22; W -2.49 -2.23 -2.13; W -2.49 2.23 -2.13"}, "saddle of the hop in another direction": {"energy_over_the_lowest_site_eV": 0.501, "nearest_neighbours_A": "1 W at 3.15, 1 W at 3.16", "height_over_the_clean_slab's_outermost_atom_A": 2.85, "most_displaced_atom_of_the_slab": "W, by 0.03 Å", "adatom's_Bader_charge_e": 0.73, "adatom's_Hirshfeld_moment_muB": 0.0, "change_in_the_work_function_eV": -0.93, "adatom's_rough_share_of_the_motion_along_the_path": 1.0, "atoms_around_the_adatom_A": "Na 0.00 0.00 0.00; W 1.35 -0.01 -2.84; W -1.36 -0.01 -2.85; W 0.35 2.22 -3.94; W 0.35 -2.24 -3.94; W 4.06 -0.01 -2.84; W -4.10 -0.01 -2.84"}}, "clean_surface": {"work_function_eV": {"PBEsol": 4.35, "r²SCAN+rVV10": 4.4, "RPBE": 4.12}, "top_layer's_d_band_centre_from_the_Fermi_level_eV": {"PBEsol": {"W": -0.02}}, "largest_Hirshfeld_moment_of_an_atom_muB": {"PBEsol": 0.0, "r²SCAN+rVV10": 0.44, "RPBE": 0.0}}, "free_atom": {"moment_muB": {"PBEsol": 1.0, "r²SCAN+rVV10": 1.0, "RPBE": 1.0}}, "notes_on_the_results": {"doubts": ["For the saddle of the hop in the easiest direction, saddle of the hop in another direction and clean slab, the program warned in r²SCAN+rVV10 that it couldn't confirm the electronic state as the lowest.", "The clean slab is magnetic in r²SCAN+rVV10 (up to 0.44 μB on an atom), but not in PBEsol and RPBE. That magnetism may be an error of the functional, which its values then carry."]}, "run_times": ["r²SCAN+rVV10 relaxation of a bulk metal in the DFT code (1 atoms): 9 s on 8 vCPUs (AMD EPYC).", "r²SCAN+rVV10 relaxation of a clean slab (84 atoms): 4,214 s on 16 vCPUs (AMD EPYC).", "PBEsol relaxation of a bulk metal in the DFT code (1 atoms): 8 s on 8 vCPUs (AMD EPYC).", "PBEsol relaxation of a clean slab, 2 runs (84 atoms): 179 to 301 s each on 16 vCPUs (AMD EPYC).", "search for sites and paths on the learned potential PET-MAD-S v1.6.0 (85 atoms): 248 s on 8 vCPUs (AMD EPYC).", "PBEsol single points that steer the search in the DFT code, 4 runs (85 atoms): 11 to 24 s each on one H100.", "search for sites and paths on the learned potential PET-MAD-S v1.6.0, corrected to the DFT points so far, 4 runs (85 atoms): 91 to 385 s each on 8 vCPUs (AMD EPYC, Intel Xeon).", "PBEsol points that settle a minimum, and its search for lower states, in the DFT code (85 atoms): 41 s on one H100.", "PBEsol points that settle a saddle, and its search for lower states, in the DFT code, 2 runs (85 atoms): 45 to 63 s each on one H100.", "PBEsol single point of a clean slab, with the search for lower states, in the DFT code (84 atoms): 324 s on 16 vCPUs (AMD EPYC).", "PBEsol states of a free atom in the DFT code (1 atoms): 9 s on 8 vCPUs (AMD EPYC).", "PBEsol single points for the adatom's vibrations in the DFT code, 3 runs (85 atoms): 20 to 25 s each on one H100.", "r²SCAN+rVV10 single point of a clean slab, with the search for lower states, in the DFT code (84 atoms): 3,521 s on 16 vCPUs (AMD EPYC).", "r²SCAN+rVV10 states of a free atom in the DFT code (1 atoms): 26 s on 8 vCPUs (AMD EPYC).", "r²SCAN+rVV10 points that settle a minimum, and its search for lower states, in the DFT code (85 atoms): 110 s on one H100.", "r²SCAN+rVV10 points that settle a saddle, and its search for lower states, in the DFT code, 2 runs (85 atoms): 142 to 171 s each on one H100.", "RPBE relaxation of a bulk metal in the DFT code (1 atoms): 7 s on 8 vCPUs (AMD EPYC).", "RPBE relaxation of a clean slab, 2 runs (84 atoms): 270 to 388 s each on 16 vCPUs (AMD EPYC).", "RPBE single point of a clean slab, with the search for lower states, in the DFT code (84 atoms): 469 s on 16 vCPUs (AMD EPYC).", "RPBE states of a free atom in the DFT code (1 atoms): 10 s on 8 vCPUs (AMD EPYC).", "RPBE points that settle a minimum, and its search for lower states, in the DFT code (85 atoms): 36 s on one H100.", "RPBE points that settle a saddle, and its search for lower states, in the DFT code, 2 runs (85 atoms): 37 to 47 s each on one H100."]}